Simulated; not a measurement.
{"material": "amorphous Al₂Hf₂O₇ on SiGe", "family": "amorphous insulators on silicon, germanium and other cubic channels", "design": {"channel": "SiGe", "host": "Al", "guest": "Hf", "share": 0.5, "nitrogen": 0}, "what": "one periodic stack of amorphous Al₂Hf₂O₇ and SiGe(001), with two interfaces", "formula": "Al24Hf24Ge44O100Si44", "method": "A stack is periodic, with two abrupt interfaces on SiGe(001), and has no native oxide, interlayer, hydrogen or fixed charge. The insulator has just enough extra anions to take the electrons of the faces' cut bonds. The channel is an unstrained, ordered cell of eight atoms, and not a random alloy. The insulator was melted and quenched between the faces by the learned potential PET-MAD, with every mass set to 25 u, under restraints that keep the channel whole, its back bonds free of anions, the anions apart and the film unpolarised. Then r²SCAN relaxed it for up to about eight steps at one k-point, with the channel's inner planes held, and lined up the two sides by the potentials at their atoms. The insulator's edges are medians over 6 cells of the glass alone, which PET-MAD quenched and r²SCAN relaxed. They are from PBE0 with 1/ε∞ of exact exchange, in one snapshot of PET-MAD's zero-point and 300 K vibrations. The channel's edges are HSE06's at r²SCAN's lattice, with the valence edge raised as spin–orbit coupling raises r²SCAN's. The code is our DFT code, but for the channel's lattice and spin–orbit shift and the glass's ε∞, which are VASP's.", "check_against_measurements": {"summary": "This method failed its check, against internal photoemission from one group on 12 channels and photoemission from seven groups on silicon. Between channels, a change in the insulator's conduction edge over the channel's valence edge was 0.68 eV off (root mean square), where 0.5 was allowed and predicting no change gives 0.70. A change of insulator was 0.69 eV off for electrons, against 0.64, and 0.87 for holes, against 0.92. Without silica, both were about twice as far off as predicting no change. Against internal photoemission, the conduction edges of insulators other than silica lay 0.5 eV too low on silicon, on average, and 0.5 eV too high on germanium. Barriers for holes were 0.7 eV too high on average, and Al₂O₃'s and HfO₂'s on silicon 0.9 to 2.3 eV too high. Nine of the alloy channels weren't compared, SiGe among them. The channel's gap, which the barrier for electrons subtracts, is unchecked, as are the density, the permittivity and the bonds.", "properties": {}}, "caveats": ["The potential feels no long-range field, and it sets where the ions near the interface end up, and so the interface's dipole. Melting eight pairs again in r²SCAN moved their mean barriers by up to 0.7 eV, and the standard errors leave that out.", "A stack has a gap if r²SCAN gives it over 0.3 eV at its one k-point. The others are averaged in, and the mean is unsound if they are the majority.", "By our own rule, a cell is partly crystallised if its cations' strongest Bragg peak is over half a perfect crystal's. Glassy ones have 0.15 to 0.4 of it, and some lie between.", "The hybrid's gaps of these glasses can miss those of real films by about 2 eV either way. Silica's is 9.9 eV against a measured 8.9 (Afanas'ev and Stesmans, 2000)."], "this_stack": {"electron_barrier_ev": 2.111, "hole_barrier_ev": 3.651, "r2scan_gap_at_one_k_point_ev": 0.381}, "mean_of_all_stacks": {"electron_barrier_ev": 2.212, "hole_barrier_ev": 3.549, "percent_with_a_gap": 90.0}, "partly_crystallised": false, "strongest_bragg_peak_of_the_cations": 0.139, "mean_atom_of_the_channel_faces": {"bonds_to_insulator_anions": 1.938, "bonds_to_insulator_cations": 0.0, "bonds_along_the_face": 0.0, "share_with_under_four_bonds": 0.062}, "largest_force_left_ev_angstrom": 0.145, "quench_ps": 13.8, "structure_from_learned_potential": {"lattice_angstrom": [[11.106, 0.0, 0.0], [0.0, 11.106, 0.0], [0.0, 0.0, 31.211]], "sites_fractional": [["Si", 0.9969, 0.9824, 0.4476], ["Ge", 0.283, 0.2599, 0.4469], ["Si", 0.9844, 0.4862, 0.4443], ["Ge", 0.2633, 0.7668, 0.4447], ["Si", 0.4667, 0.9847, 0.454], ["Ge", 0.7759, 0.2814, 0.4455], ["Si", 0.4858, 0.4751, 0.4455], ["Ge", 0.7878, 0.7787, 0.448], ["Si", 0.1249, 0.3711, 0.4043], ["Ge", 0.3896, 0.1203, 0.4], ["Si", 0.1167, 0.871, 0.3995], ["Ge", 0.3839, 0.6216, 0.4024], ["Si", 0.6243, 0.3767, 0.4], ["Ge", 0.8842, 0.1238, 0.4045], ["Si", 0.6193, 0.8824, 0.4093], ["Ge", 0.8824, 0.6267, 0.3997], ["Si", 0.0058, 0.2476, 0.3579], ["Ge", 0.2468, 0.0016, 0.3573], ["Si", 0.0032, 0.748, 0.3546], ["Ge", 0.2462, 0.5012, 0.3581], ["Si", 0.5068, 0.2499, 0.3556], ["Ge", 0.7446, 0.0037, 0.3601], ["Si", 0.5078, 0.7526, 0.3591], ["Ge", 0.7459, 0.5048, 0.3562], ["Si", 0.1223, 0.125, 0.3114], ["Ge", 0.3778, 0.375, 0.3114], ["Si", 0.1223, 0.625, 0.3114], ["Ge", 0.3778, 0.875, 0.3114], ["Si", 0.6223, 0.125, 0.3114], ["Ge", 0.8778, 0.375, 0.3114], ["Si", 0.6223, 0.625, 0.3114], ["Ge", 0.8778, 0.875, 0.3114], ["Si", 0.0027, 0.0, 0.2669], ["Ge", 0.2472, 0.25, 0.2669], ["Si", 0.0027, 0.5, 0.2669], ["Ge", 0.2472, 0.75, 0.2669], ["Si", 0.5027, 0.0, 0.2669], ["Ge", 0.7472, 0.25, 0.2669], ["Si", 0.5027, 0.5, 0.2669], ["Ge", 0.7472, 0.75, 0.2669], ["Si", 0.1223, 0.375, 0.2224], ["Ge", 0.3778, 0.125, 0.2224], ["Si", 0.1223, 0.875, 0.2224], ["Ge", 0.3778, 0.625, 0.2224], ["Si", 0.6223, 0.375, 0.2224], ["Ge", 0.8778, 0.125, 0.2224], ["Si", 0.6223, 0.875, 0.2224], ["Ge", 0.8778, 0.625, 0.2224], ["Si", 0.0027, 0.25, 0.1779], ["Ge", 0.2472, 0.0, 0.1779], ["Si", 0.0027, 0.75, 0.1779], ["Ge", 0.2472, 0.5, 0.1779], ["Si", 0.5027, 0.25, 0.1779], ["Ge", 0.7472, 0.0, 0.1779], ["Si", 0.5027, 0.75, 0.1779], ["Ge", 0.7472, 0.5, 0.1779], ["Si", 0.1223, 0.125, 0.1334], ["Ge", 0.3778, 0.375, 0.1334], ["Si", 0.1223, 0.625, 0.1334], ["Ge", 0.3778, 0.875, 0.1334], ["Si", 0.6223, 0.125, 0.1334], ["Ge", 0.8778, 0.375, 0.1334], ["Si", 0.6223, 0.625, 0.1334], ["Ge", 0.8778, 0.875, 0.1334], ["Si", 0.0001, 0.0031, 0.0885], ["Ge", 0.253, 0.25, 0.0906], ["Si", 0.9951, 0.5106, 0.0883], ["Ge", 0.25, 0.7524, 0.0891], ["Si", 0.4976, 0.0039, 0.0886], ["Ge", 0.752, 0.2485, 0.0891], ["Si", 0.5034, 0.4999, 0.0893], ["Ge", 0.7514, 0.7488, 0.0873], ["Si", 0.1303, 0.3861, 0.0522], ["Ge", 0.3819, 0.1358, 0.0424], ["Si", 0.1371, 0.8932, 0.0468], ["Ge", 0.3836, 0.6285, 0.0456], ["Si", 0.634, 0.3823, 0.0469], ["Ge", 0.8816, 0.1301, 0.042], ["Si", 0.619, 0.8761, 0.0468], ["Ge", 0.8862, 0.6409, 0.0367], ["Si", 0.0283, 0.2575, 0.0073], ["Ge", 0.2341, 0.0358, 0.9941], ["Si", 0.0461, 0.7613, 0.9982], ["Ge", 0.2314, 0.5254, 0.0031], ["Si", 0.5348, 0.2449, 0.0029], ["Ge", 0.7249, 0.0163, 0.0005], ["Si", 0.5235, 0.7329, 0.0018], ["Ge", 0.7326, 0.5211, 0.9952], ["O", 0.5942, 0.7888, 0.88], ["O", 0.7539, 0.1721, 0.7383], ["Al", 0.5984, 0.9924, 0.6506], ["O", 0.7436, 0.9423, 0.951], ["Al", 0.1494, 0.171, 0.8198], ["O", 0.7855, 0.1356, 0.5776], ["O", 0.9633, 0.773, 0.6727], ["O", 0.0259, 0.8501, 0.9571], ["O", 0.7164, 0.2432, 0.4946], ["O", 0.6227, 0.7476, 0.7403], ["O", 0.5357, 0.3808, 0.8124], ["O", 0.7165, 0.3651, 0.5865], ["Al", 0.1101, 0.7983, 0.7623], ["O", 0.0175, 0.5017, 0.6519], ["O", 0.0947, 0.7405, 0.8743], ["O", 0.313, 0.2315, 0.9225], ["O", 0.2804, 0.6129, 0.659], ["O", 0.4909, 0.058, 0.4977], ["Hf", 0.8125, 0.6445, 0.558], ["O", 0.7268, 0.2673, 0.851], ["Hf", 0.9381, 0.1657, 0.7385], ["O", 0.0589, 0.239, 0.5605], ["O", 0.4434, 0.6576, 0.7812], ["O", 0.8045, 0.6321, 0.626], ["O", 0.7035, 0.9521, 0.8387], ["O", 0.7383, 0.4954, 0.74], ["Al", 0.502, 0.632, 0.6042], ["Al", 0.3784, 0.3722, 0.931], ["O", 0.9514, 0.3004, 0.634], ["O", 0.7972, 0.4955, 0.8486], ["Hf", 0.1486, 0.4632, 0.7745], ["Hf", 0.5618, 0.313, 0.6204], ["O", 0.1943, 0.4353, 0.711], ["O", 0.3839, 0.7932, 0.7154], ["Hf", 0.1048, 0.651, 0.6732], ["O", 0.1212, 0.9231, 0.7279], ["O", 0.8132, 0.9089, 0.7469], ["Al", 0.3811, 0.8046, 0.7714], ["O", 0.2406, 0.8113, 0.7972], ["Al", 0.0819, 0.3471, 0.678], ["O", 0.1295, 0.0727, 0.8661], ["O", 0.5428, 0.232, 0.5607], ["O", 0.9101, 0.489, 0.5717], ["Al", 0.6164, 0.4261, 0.7167], ["Hf", 0.6397, 0.4175, 0.864], ["O", 0.4968, 0.3341, 0.9654], ["O", 0.9769, 0.3685, 0.9801], ["Al", 0.5829, 0.6722, 0.5114], ["O", 0.8989, 0.8866, 0.4706], ["O", 0.797, 0.8143, 0.5771], ["Al", 0.2204, 0.7121, 0.8424], ["Al", 0.1097, 0.6421, 0.5232], ["O", 0.5869, 0.9995, 0.7099], ["Hf", 0.3582, 0.8225, 0.6476], ["O", 0.2834, 0.1969, 0.5006], ["O", 0.9891, 0.0184, 0.5468], ["Al", 0.872, 0.4398, 0.7573], ["Hf", 0.6119, 0.7341, 0.8113], ["O", 0.4695, 0.0062, 0.8784], ["O", 0.266, 0.0047, 0.6743], ["O", 0.9479, 0.0801, 0.6827], ["Hf", 0.4302, 0.8276, 0.9016], ["O", 0.9351, 0.9305, 0.6173], ["O", 0.6208, 0.6363, 0.9833], ["O", 0.9887, 0.497, 0.8889], ["O", 0.39, 0.3756, 0.4625], ["O", 0.1216, 0.0671, 0.6145], ["O", 0.9217, 0.2768, 0.9011], ["Al", 0.3464, 0.8052, 0.537], ["O", 0.3603, 0.6931, 0.8676], ["O", 0.9734, 0.3507, 0.7227], ["Hf", 0.0698, 0.9413, 0.6633], ["O", 0.2646, 0.9127, 0.9037], ["Hf", 0.3064, 0.0938, 0.8872], ["Hf", 0.7599, 0.8551, 0.897], ["Al", 0.557, 0.0043, 0.8303], ["Al", 0.6229, 0.1552, 0.7093], ["Al", 0.7408, 0.1917, 0.7993], ["O", 0.2186, 0.5676, 0.8205], ["O", 0.1231, 0.6548, 0.737], ["O", 0.2792, 0.4726, 0.9543], ["Al", 0.9169, 0.409, 0.9312], ["O", 0.8831, 0.3949, 0.4632], ["O", 0.767, 0.4605, 0.9437], ["O", 0.1154, 0.1524, 0.9898], ["O", 0.4827, 0.5141, 0.7093], ["O", 0.2562, 0.9317, 0.5461], ["O", 0.9742, 0.5163, 0.7926], ["O", 0.7867, 0.7415, 0.8239], ["Al", 0.9376, 0.8787, 0.5609], ["O", 0.0418, 0.5686, 0.4808], ["O", 0.5124, 0.7055, 0.6553], ["O", 0.3224, 0.3949, 0.7848], ["O", 0.6239, 0.1529, 0.6516], ["O", 0.3462, 0.9018, 0.4565], ["O", 0.9156, 0.9302, 0.8733], ["O", 0.1962, 0.3522, 0.6323], ["Al", 0.5005, 0.6758, 0.7119], ["Al", 0.8358, 0.8001, 0.6359], ["O", 0.0972, 0.0505, 0.4756], ["Al", 0.6896, 0.8772, 0.7171], ["O", 0.4832, 0.787, 0.5107], ["O", 0.581, 0.5838, 0.8409], ["O", 0.1035, 0.1209, 0.7691], ["Hf", 0.4086, 0.5184, 0.8266], ["O", 0.3476, 0.1204, 0.748], ["O", 0.3115, 0.1769, 0.83], ["Hf", 0.9444, 0.1291, 0.602], ["O", 0.5476, 0.2844, 0.7299], ["O", 0.8513, 0.3097, 0.7873], ["O", 0.4677, 0.4772, 0.6175], ["O", 0.6212, 0.6284, 0.5653], ["O", 0.235, 0.7245, 0.5018], ["Hf", 0.0766, 0.9046, 0.8993], ["O", 0.7139, 0.878, 0.6601], ["O", 0.5796, 0.1361, 0.801], ["O", 0.0941, 0.3213, 0.8177], ["O", 0.1544, 0.1999, 0.6917], ["O", 0.8504, 0.7068, 0.9049], ["O", 0.3188, 0.15, 0.5763], ["O", 0.7402, 0.702, 0.4977], ["O", 0.3823, 0.7324, 0.5876], ["O", 0.0004, 0.7942, 0.8015], ["O", 0.4505, 0.4358, 0.8857], ["O", 0.9903, 0.7317, 0.5465], ["Hf", 0.341, 0.4505, 0.6684], ["O", 0.6224, 0.136, 0.9872], ["Hf", 0.8658, 0.9161, 0.8056], ["Hf", 0.9238, 0.3552, 0.8466], ["O", 0.174, 0.8028, 0.6418], ["O", 0.5497, 0.5404, 0.4848], ["O", 0.4895, 0.8814, 0.8027], ["Al", 0.2104, 0.0753, 0.7266], ["Al", 0.7036, 0.2396, 0.5484], ["Hf", 0.9262, 0.6401, 0.8532], ["Hf", 0.8292, 0.4483, 0.6305], ["Hf", 0.2698, 0.1585, 0.6378], ["Al", 0.4207, 0.1621, 0.5324], ["O", 0.4651, 0.9524, 0.6277], ["O", 0.4084, 0.2751, 0.6554], ["O", 0.4535, 0.7996, 0.9629], ["O", 0.161, 0.5336, 0.5588], ["Hf", 0.1623, 0.0782, 0.5369], ["O", 0.8789, 0.0962, 0.7998], ["O", 0.1314, 0.6467, 0.9876], ["Hf", 0.0737, 0.404, 0.5849], ["Hf", 0.4309, 0.2432, 0.7812], ["O", 0.6774, 0.3965, 0.6649]]}, "structure_after_r2scan": {"lattice_angstrom": [[11.106, 0.0, 0.0], [0.0, 11.106, 0.0], [0.0, 0.0, 31.211]], "sites_fractional": [["Si", 0.9871, 0.9748, 0.4442], ["Ge", 0.2748, 0.2557, 0.444], ["Si", 0.977, 0.4801, 0.4411], ["Ge", 0.2541, 0.7604, 0.442], ["Si", 0.4591, 0.9761, 0.4512], ["Ge", 0.7675, 0.2769, 0.4425], ["Si", 0.4775, 0.4696, 0.4422], ["Ge", 0.7791, 0.7705, 0.4451], ["Si", 0.1198, 0.3663, 0.4029], ["Ge", 0.3846, 0.1172, 0.3988], ["Si", 0.1111, 0.8662, 0.3978], ["Ge", 0.377, 0.6188, 0.4009], ["Si", 0.619, 0.3728, 0.3983], ["Ge", 0.8782, 0.1214, 0.4032], ["Si", 0.6147, 0.8765, 0.4085], ["Ge", 0.8771, 0.623, 0.3976], ["Si", 0.0016, 0.2444, 0.3567], ["Ge", 0.2432, 0.9975, 0.3562], ["Si", 0.999, 0.7446, 0.3531], ["Ge", 0.2422, 0.4967, 0.357], ["Si", 0.5024, 0.2464, 0.3545], ["Ge", 0.7409, 0.9994, 0.3591], ["Si", 0.5036, 0.7494, 0.3582], ["Ge", 0.7421, 0.5003, 0.3548], ["Si", 0.1223, 0.125, 0.3114], ["Ge", 0.3778, 0.375, 0.3114], ["Si", 0.1223, 0.625, 0.3114], ["Ge", 0.3778, 0.875, 0.3114], ["Si", 0.6223, 0.125, 0.3114], ["Ge", 0.8778, 0.375, 0.3114], ["Si", 0.6223, 0.625, 0.3114], ["Ge", 0.8778, 0.875, 0.3114], ["Si", 0.0027, 0.0, 0.2669], ["Ge", 0.2472, 0.25, 0.2669], ["Si", 0.0027, 0.5, 0.2669], ["Ge", 0.2472, 0.75, 0.2669], ["Si", 0.5027, 0.0, 0.2669], ["Ge", 0.7472, 0.25, 0.2669], ["Si", 0.5027, 0.5, 0.2669], ["Ge", 0.7472, 0.75, 0.2669], ["Si", 0.1223, 0.375, 0.2224], ["Ge", 0.3778, 0.125, 0.2224], ["Si", 0.1223, 0.875, 0.2224], ["Ge", 0.3778, 0.625, 0.2224], ["Si", 0.6223, 0.375, 0.2224], ["Ge", 0.8778, 0.125, 0.2224], ["Si", 0.6223, 0.875, 0.2224], ["Ge", 0.8778, 0.625, 0.2224], ["Si", 0.0027, 0.25, 0.1779], ["Ge", 0.2472, 0.0, 0.1779], ["Si", 0.0027, 0.75, 0.1779], ["Ge", 0.2472, 0.5, 0.1779], ["Si", 0.5027, 0.25, 0.1779], ["Ge", 0.7472, 0.0, 0.1779], ["Si", 0.5027, 0.75, 0.1779], ["Ge", 0.7472, 0.5, 0.1779], ["Si", 0.1223, 0.125, 0.1334], ["Ge", 0.3778, 0.375, 0.1334], ["Si", 0.1223, 0.625, 0.1334], ["Ge", 0.3778, 0.875, 0.1334], ["Si", 0.6223, 0.125, 0.1334], ["Ge", 0.8778, 0.375, 0.1334], ["Si", 0.6223, 0.625, 0.1334], ["Ge", 0.8778, 0.875, 0.1334], ["Si", 0.9964, 0.0049, 0.0882], ["Ge", 0.2509, 0.2514, 0.0903], ["Si", 0.997, 0.5066, 0.0883], ["Ge", 0.2533, 0.7474, 0.0897], ["Si", 0.5002, 0.0014, 0.0886], ["Ge", 0.7521, 0.2475, 0.0877], ["Si", 0.5018, 0.499, 0.0888], ["Ge", 0.7501, 0.7504, 0.0873], ["Si", 0.1261, 0.3802, 0.0496], ["Ge", 0.396, 0.1431, 0.0422], ["Si", 0.1229, 0.8738, 0.0486], ["Ge", 0.3807, 0.6232, 0.0433], ["Si", 0.6315, 0.3813, 0.0453], ["Ge", 0.8792, 0.1267, 0.0381], ["Si", 0.6164, 0.8729, 0.0448], ["Ge", 0.8851, 0.6371, 0.038], ["Si", 0.0342, 0.2459, 0.0038], ["Ge", 0.2258, 0.0366, 0.0153], ["Si", 0.0379, 0.7479, 0.9964], ["Ge", 0.2278, 0.5181, 0.0013], ["Si", 0.5437, 0.2487, 0.9967], ["Ge", 0.7208, 0.0097, 0.9979], ["Si", 0.5219, 0.7283, 0.0002], ["Ge", 0.7342, 0.5216, 0.9972], ["O", 0.5675, 0.779, 0.8764], ["O", 0.7297, 0.1537, 0.7344], ["Al", 0.5761, 0.9758, 0.647], ["O", 0.7289, 0.9325, 0.948], ["Al", 0.1242, 0.156, 0.8162], ["O", 0.7672, 0.1225, 0.5728], ["O", 0.9421, 0.7589, 0.6682], ["O", 0.0093, 0.837, 0.956], ["O", 0.704, 0.2375, 0.491], ["O", 0.6001, 0.7316, 0.7369], ["O", 0.5134, 0.372, 0.8047], ["O", 0.697, 0.352, 0.5831], ["Al", 0.085, 0.7835, 0.7587], ["O", 0.9986, 0.4883, 0.6472], ["O", 0.0735, 0.7313, 0.8714], ["O", 0.3013, 0.2141, 0.921], ["O", 0.2585, 0.5992, 0.6543], ["O", 0.4783, 0.0478, 0.4955], ["Hf", 0.7968, 0.6306, 0.5547], ["O", 0.7006, 0.2518, 0.8457], ["Hf", 0.9144, 0.1524, 0.7351], ["O", 0.0391, 0.2274, 0.5568], ["O", 0.4188, 0.6427, 0.7767], ["O", 0.7851, 0.6174, 0.6225], ["O", 0.6786, 0.9354, 0.8346], ["O", 0.7139, 0.4807, 0.7359], ["Al", 0.4839, 0.6178, 0.6006], ["Al", 0.3669, 0.3561, 0.928], ["O", 0.9304, 0.2873, 0.6304], ["O", 0.77, 0.4808, 0.8461], ["Hf", 0.1227, 0.4482, 0.7707], ["Hf", 0.5405, 0.2988, 0.6166], ["O", 0.1711, 0.4228, 0.7071], ["O", 0.3605, 0.7762, 0.7114], ["Hf", 0.0836, 0.6371, 0.6693], ["O", 0.0959, 0.9084, 0.7246], ["O", 0.7901, 0.8925, 0.7439], ["Al", 0.3565, 0.7898, 0.7674], ["O", 0.2161, 0.7962, 0.7932], ["Al", 0.0606, 0.3332, 0.6742], ["O", 0.1067, 0.0564, 0.862], ["O", 0.5254, 0.221, 0.5568], ["O", 0.8907, 0.4743, 0.5682], ["Al", 0.5923, 0.4095, 0.7132], ["Hf", 0.6107, 0.4006, 0.8577], ["O", 0.5003, 0.3228, 0.9557], ["O", 0.0063, 0.3441, 0.9682], ["Al", 0.5705, 0.6657, 0.5084], ["O", 0.8888, 0.8789, 0.4667], ["O", 0.7803, 0.8001, 0.5737], ["Al", 0.1956, 0.6987, 0.8388], ["Al", 0.0981, 0.6335, 0.5208], ["O", 0.5638, 0.9823, 0.7059], ["Hf", 0.3363, 0.8058, 0.6442], ["O", 0.2705, 0.1903, 0.4975], ["O", 0.9741, 0.0041, 0.5432], ["Al", 0.8477, 0.4257, 0.7532], ["Hf", 0.5868, 0.7203, 0.8084], ["O", 0.4411, 0.9903, 0.8731], ["O", 0.2411, 0.99, 0.6714], ["O", 0.927, 0.0669, 0.6795], ["Hf", 0.4059, 0.8162, 0.9005], ["O", 0.914, 0.9194, 0.6137], ["O", 0.6226, 0.6346, 0.9816], ["O", 0.9691, 0.4804, 0.8829], ["O", 0.3799, 0.3721, 0.4593], ["O", 0.1021, 0.0552, 0.6109], ["O", 0.8925, 0.2632, 0.8974], ["Al", 0.3343, 0.7972, 0.534], ["O", 0.3345, 0.6869, 0.8645], ["O", 0.9504, 0.3375, 0.7185], ["Hf", 0.0479, 0.9277, 0.6598], ["O", 0.2411, 0.911, 0.9084], ["Hf", 0.283, 0.0823, 0.8838], ["Hf", 0.7356, 0.8421, 0.8948], ["Al", 0.5322, 0.9876, 0.8262], ["Al", 0.5983, 0.138, 0.7056], ["Al", 0.7163, 0.1746, 0.7949], ["O", 0.194, 0.5548, 0.8164], ["O", 0.0988, 0.6412, 0.7331], ["O", 0.2784, 0.4618, 0.953], ["Al", 0.9117, 0.3932, 0.9285], ["O", 0.8735, 0.3911, 0.4598], ["O", 0.7773, 0.4537, 0.9489], ["O", 0.1232, 0.1331, 0.9878], ["O", 0.4591, 0.4979, 0.7054], ["O", 0.2464, 0.9254, 0.5419], ["O", 0.9483, 0.5019, 0.7888], ["O", 0.7617, 0.7252, 0.8201], ["Al", 0.9204, 0.8659, 0.5579], ["O", 0.0337, 0.5621, 0.4776], ["O", 0.4916, 0.6891, 0.652], ["O", 0.296, 0.3795, 0.7807], ["O", 0.6008, 0.1365, 0.6478], ["O", 0.3364, 0.8965, 0.4512], ["O", 0.892, 0.914, 0.8704], ["O", 0.1754, 0.3371, 0.6288], ["Al", 0.4782, 0.6591, 0.7089], ["Al", 0.8144, 0.7857, 0.6322], ["O", 0.086, 0.0424, 0.4729], ["Al", 0.667, 0.8607, 0.7137], ["O", 0.4697, 0.7797, 0.5067], ["O", 0.553, 0.5704, 0.8377], ["O", 0.0796, 0.1062, 0.7654], ["Hf", 0.3819, 0.5043, 0.8218], ["O", 0.3241, 0.1078, 0.7433], ["O", 0.286, 0.1638, 0.8261], ["Hf", 0.9248, 0.1166, 0.598], ["O", 0.5237, 0.2674, 0.7258], ["O", 0.8256, 0.2948, 0.7826], ["O", 0.4467, 0.4634, 0.6133], ["O", 0.6042, 0.6179, 0.562], ["O", 0.2235, 0.7167, 0.4991], ["Hf", 0.0529, 0.8916, 0.8978], ["O", 0.6919, 0.8621, 0.6566], ["O", 0.554, 0.1208, 0.7974], ["O", 0.0668, 0.305, 0.8136], ["O", 0.1325, 0.1868, 0.688], ["O", 0.8266, 0.6937, 0.9014], ["O", 0.3009, 0.1414, 0.5735], ["O", 0.7287, 0.6933, 0.4947], ["O", 0.3655, 0.7192, 0.5836], ["O", 0.9763, 0.777, 0.7983], ["O", 0.4233, 0.4151, 0.8791], ["O", 0.9755, 0.7195, 0.5438], ["Hf", 0.3189, 0.4364, 0.664], ["O", 0.6236, 0.1333, 0.9829], ["Hf", 0.8421, 0.9001, 0.8027], ["Hf", 0.8952, 0.3395, 0.8431], ["O", 0.1524, 0.7893, 0.6377], ["O", 0.5415, 0.534, 0.4816], ["O", 0.4661, 0.8677, 0.7972], ["Al", 0.1858, 0.0615, 0.723], ["Al", 0.6855, 0.2285, 0.5445], ["Hf", 0.9004, 0.6247, 0.8502], ["Hf", 0.8079, 0.4332, 0.6272], ["Hf", 0.2498, 0.1442, 0.635], ["Al", 0.4032, 0.1493, 0.5296], ["O", 0.4416, 0.938, 0.6244], ["O", 0.3879, 0.2622, 0.6519], ["O", 0.4491, 0.7893, 0.9602], ["O", 0.1444, 0.5212, 0.5558], ["Hf", 0.1464, 0.069, 0.534], ["O", 0.8551, 0.0809, 0.7965], ["O", 0.1296, 0.6403, 0.9833], ["Hf", 0.0546, 0.3927, 0.5813], ["Hf", 0.4059, 0.2282, 0.7773], ["O", 0.6548, 0.3809, 0.6613]]}, "definitions": "The barrier for holes is the channel's valence edge less the insulator's, and that for electrons is the insulator's conduction edge less the channel's. By our own rule, the glass's valence edge passes over one filled level for every 20 anions, which in oxides usually puts it 0.2 to 0.7 eV under the highest, and with nitrogen can put it further. Its conduction edge passes over up to as many empty levels that are spread over fewer than ten atoms.", "run_times": ["r²SCAN and HSE06 on the channel's crystal in our DFT code (8 atoms): 40 s on 16 vCPUs (AMD EPYC).", "melt, quench and vibrations of the glass with PET-MAD, 6 runs (110 atoms): 1,183 to 3,055 s each on 4 vCPUs (AMD EPYC, Intel Xeon).", "r²SCAN relaxation of the glass in our DFT code, 6 runs (110 atoms): 103 to 421 s each on 16 vCPUs (AMD EPYC, Intel Xeon).", "levels of the glass in our DFT code, once with HSE06 and twice with dielectric-dependent PBE0, 6 runs (110 atoms): 289 to 497 s each on 16 vCPUs (AMD EPYC).", "melt and quench of the insulator on the channel with PET-MAD, 10 runs (236 atoms): 584 to 1,478 s each on 16 vCPUs (AMD EPYC, Intel Xeon).", "r²SCAN relaxation of the stack in our DFT code, 10 runs (236 atoms): 184 to 511 s each on 16 vCPUs (AMD EPYC, Intel Xeon)."]}